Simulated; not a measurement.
{"formula": "CoBPO4(OH)2", "space_group": "P3_121", "property": "orbital make-up of the electronic states", "method": {"name": "r²SCAN+U (U = 2.3 eV on Co), with Löwdin's projections of the states", "program": "our DFT code", "known_error": "In our tests on eleven compounds of Cr to Ni, VASP's U, which acts on other orbitals than our DFT code's, gave the d states 1 to 9 points more of the valence edge, in one made the lowest empty state another band's, and moved the d states' centre up by up to 0.4 eV and the anion's p down by up to 0.6 in the five where those were compared, while another choice of orbitals often changes a share by 10 to 60% of itself."}, "notes": ["Our DFT code projects the states on free atoms' orbitals, made orthogonal by Löwdin's method, and our own script averages over energy, so counts and shares are approximate.", "A shell's centre is the mean energy of the middle 80% of its filled states, over all its element's atoms, and its marks are the means around their 10% and 90% points. Its count includes its share of the bonds, so a formally empty shell has one too.", "What a shell has below the lowest energy that is counted, as in the 2s bands of N, O and F, is left out, so its count can be short.", "Energies are from the valence-band top, and states are counted down to −12 eV. A shell may have gaps between its marks, so its centre is a mean and needn't be a level. Weight in a distant band can pull a mark far out, and the centre too.", "The U lowers the filled states of the shell that it acts on and raises the empty ones, so these figures depend on its size.", "The shares of the highest filled and the lowest empty state are means over any states that are degenerate with them. Those within 0.3 eV can differ, since a flatter band nearby can outweigh that state.", "The rest of the states lies in shells that aren't named, such as most elements' outer s, or in no orbital, as between the atoms. Most metals' empty p shells aren't projected on, so their neighbours' counts and shares take in part of that weight.", "The remaining notes are on the crystal's structure and ground state.", "In our tests on oxides, the gap in r²SCAN with a U missed measured ones by 0.5 eV on average, and was about as often too wide as too narrow.", "r²SCAN+U can choose the wrong magnetic order, or give one to a crystal that really has none."], "caution": "The crystal's structure or ground state is in some doubt; see the notes after the results.", "values": {"filled_shells": {"Co 3d": {"electrons_per_atom": 7.2, "centre_eV": -2.06, "lower_mark_eV": -5.1, "upper_mark_eV": -0.1}, "H 1s": {"electrons_per_atom": 0.3, "centre_eV": -7.21, "lower_mark_eV": -8.8, "upper_mark_eV": -4.1}, "B 2p": {"electrons_per_atom": 1.1, "centre_eV": -6.96, "lower_mark_eV": -9.1, "upper_mark_eV": -3.7}, "P 3p": {"electrons_per_atom": 1.1, "centre_eV": -6.18, "lower_mark_eV": -8.7, "upper_mark_eV": -3.0}, "O 2p": {"electrons_per_atom": 5.0, "centre_eV": -3.94, "lower_mark_eV": -8.1, "upper_mark_eV": -1.2}}, "shares_within_0.3_eV_of_the_valence_band_top_percent": {"Co 3d": 75, "O 2p": 23, "the rest": 1}, "shares_within_0.3_eV_of_the_conduction_band_bottom_percent": {"Co 3d": 95, "O 2p": 3, "the rest": 1}, "shares_of_the_highest_filled_state_percent": {"Co 3d": 81, "O 2p": 18, "the rest": 1}, "shares_of_the_lowest_empty_state_percent": {"Co 3d": 96, "O 2p": 2, "P 3p": 1, "the rest": 1}, "other_spins_edge_below_the_valence_band_top_eV": 0.19, "other_spins_edge_above_the_conduction_band_bottom_eV": 1.35, "top_and_bottom_have_opposite_spins": false}, "structure": {"cell": {"a": 7.467, "c": 12.713}, "sites": [["Co", "3a", 0.1346, 0, "1/3"], ["Co", "3b", 0.2387, 0, "5/6"], ["H", "6c", 0.1073, 0.6437, 0.333], ["H", "6c", 0.27, 0.5669, 0.0776], ["B", "6c", 0.2586, 0.5675, 0.5421], ["P", "6c", 0.0691, 0.3202, 0.9046], ["O", "6c", 0.0247, 0.2158, 0.3302], ["O", "6c", 0.0765, 0.4732, 0.4716], ["O", "6c", 0.0901, 0.8823, 0.4865], ["O", "6c", 0.1682, 0.7554, 0.2826], ["O", "6c", 0.2142, 0.5514, 0.1483], ["O", "6c", 0.2468, 0.7295, 0.607]], "relaxed_in": "r²SCAN+U (U = 2.3 eV on Co)", "starting_structure": "a measured one from the Crystallography Open Database"}, "ground_state": {"method": "r²SCAN+U", "program": "our DFT code", "energy_above_hull_meV_per_atom": 0, "magnetic_order": "ferromagnetic", "kind_of_order_is_decided_in_this_method": false}, "notes_on_the_results": {"notes": ["The remaining notes are on the crystal's structure and ground state.", "The magnetic order is undecided, since the lowest states are too close to rank with confidence.", "The electrons with a U may settle in several states, and this is the lowest that a search found in this cell."]}, "run_times": {"this_property": ["Our DFT code, r²SCAN+U single point with density of states (66 atoms, 48 k-points, 405-point k-mesh for the density of states, spin-polarised): 6.2 min on 16 vCPUs (AMD EPYC)."]}}